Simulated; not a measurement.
{"formula": "Hf2ON2", "space_group": "P1", "property": "orbital make-up of the electronic states", "method": {"name": "r²SCAN, with Löwdin's projections of the states", "program": "our DFT code", "known_error": "In our tests on 61 crystals, our DFT code and VASP agreed within 0.05 eV on a centre and 1 point on a share nine times in ten, but another choice of orbitals often changes a share by 10 to 60% of itself, and typically moves a centre by 0.1 eV, or by 0.3 for an early metal's d and 0.7 for a metal's p."}, "notes": ["Our DFT code projects the states on free atoms' orbitals, made orthogonal by Löwdin's method, and our own script averages over energy, so counts and shares are approximate.", "A shell's centre is the mean energy of the middle 80% of its filled states, over all its element's atoms, and its marks are the means around their 10% and 90% points. Its count includes its share of the bonds, so a formally empty shell has one too.", "What a shell has below the lowest energy that is counted, as in the 2s bands of N, O and F, is left out, so its count can be short.", "Energies are from the valence-band top, and states are counted down to −12 eV. A shell may have gaps between its marks, so its centre is a mean and needn't be a level. Weight in a distant band can pull a mark far out, and the centre too.", "The shares of the highest filled and the lowest empty state are means over any states that are degenerate with them. Those within 0.3 eV can differ, since a flatter band nearby can outweigh that state.", "The rest of the states lies in shells that aren't named, such as most elements' outer s, or in no orbital, as between the atoms. Most metals' empty p shells aren't projected on, so their neighbours' counts and shares take in part of that weight.", "These states are calculated without spin–orbit coupling, which would split Hf 5d.", "The remaining notes are on the crystal's structure and ground state.", "The gap in r²SCAN is typically 20 to 30% too narrow, by our tests."], "structure": {"cell": {"a": 8.673, "b": 8.708, "c": 8.71, "alpha": 109.6, "beta": 109.46, "gamma": 109.2}, "sites": [["Hf", "1a", 0, 0, 0], ["Hf", "1a", 0.0068, 0.5043, 0.5027], ["Hf", "1a", 0.0368, 0.2858, 0.8139], ["Hf", "1a", 0.2152, 0.2423, 0.5359], ["Hf", "1a", 0.2419, 0.0329, 0.784], ["Hf", "1a", 0.2598, 0.5446, 0.2826], ["Hf", "1a", 0.2914, 0.8208, 0.0361], ["Hf", "1a", 0.4685, 0.7854, 0.7488], ["Hf", "1a", 0.4956, 0.5599, 0.0694], ["Hf", "1a", 0.5054, 0.0646, 0.5667], ["Hf", "1a", 0.5303, 0.2754, 0.3072], ["Hf", "1a", 0.7154, 0.7513, 0.544], ["Hf", "1a", 0.7503, 0.5306, 0.7938], ["Hf", "1a", 0.7612, 0.0525, 0.2943], ["Hf", "1a", 0.792, 0.3327, 0.0437], ["Hf", "1a", 0.9706, 0.7905, 0.2568], ["O", "1a", 0.017, 0.2624, 0.0614], ["O", "1a", 0.0248, 0.759, 0.0216], ["O", "1a", 0.2694, 0.4986, 0.5251], ["O", "1a", 0.4833, 0.3176, 0.5495], ["O", "1a", 0.5286, 0.7973, 0.0167], ["O", "1a", 0.5308, 0.0656, 0.8378], ["O", "1a", 0.7667, 0.8102, 0.3333], ["O", "1a", 0.8009, 0.5447, 0.5623], ["N", "1a", 0.0288, 0.5795, 0.2989], ["N", "1a", 0.211, 0.7597, 0.7527], ["N", "1a", 0.225, 0.992, 0.5149], ["N", "1a", 0.2389, 0.5711, 0.0483], ["N", "1a", 0.2805, 0.0772, 0.0582], ["N", "1a", 0.3028, 0.3075, 0.8218], ["N", "1a", 0.4852, 0.4928, 0.277], ["N", "1a", 0.4897, 0.8061, 0.5176], ["N", "1a", 0.5157, 0.0233, 0.3219], ["N", "1a", 0.7118, 0.5303, 0.0165], ["N", "1a", 0.7169, 0.7677, 0.7979], ["N", "1a", 0.7355, 0.2599, 0.2355], ["N", "1a", 0.7836, 0.2949, 0.7759], ["N", "1a", 0.9761, 0.0003, 0.7353], ["N", "1a", 0.9841, 0.2773, 0.5577], ["N", "1a", 0.99, 0.0439, 0.2493]], "relaxed_in": "r²SCAN", "starting_structure": "a calculated one from the Materials Project"}, "values": {"filled_shells": {"Hf 5d": {"electrons_per_atom": 1.9, "centre_eV": -3.44, "lower_mark_eV": -5.4, "upper_mark_eV": -1.3}, "O 2p": {"electrons_per_atom": 4.9, "centre_eV": -4.24, "lower_mark_eV": -5.5, "upper_mark_eV": -1.8}, "N 2p": {"electrons_per_atom": 4.2, "centre_eV": -2.27, "lower_mark_eV": -4.3, "upper_mark_eV": -0.6}}, "shares_within_0.3_eV_of_the_valence_band_top_percent": {"N 2p": 81, "Hf 5d": 9, "O 2p": 6, "the rest": 4}, "shares_within_0.3_eV_of_the_conduction_band_bottom_percent": {"Hf 5d": 89, "N 2p": 6, "O 2p": 2, "the rest": 3}, "shares_of_the_highest_filled_state_percent": {"N 2p": 87, "Hf 5d": 6, "O 2p": 2, "the rest": 5}, "shares_of_the_lowest_empty_state_percent": {"Hf 5d": 91, "N 2p": 6, "O 2p": 2, "the rest": 2}}, "ground_state": {"method": "r²SCAN", "program": "our DFT code", "energy_above_hull_meV_per_atom": 2, "magnetic_order": "none"}, "run_times": {"this_property": ["Our DFT code, r²SCAN single point with density of states (40 atoms, 4×4×4 k-mesh, 8×8×8 k-mesh for the density of states): 15 min on 16 vCPUs (AMD EPYC)."]}}